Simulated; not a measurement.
{"formula": "SiO2", "space_group": "C2/c", "property": "point defect", "of": {"defect": "interstitial Li"}, "method": {"name": "HSE06 supercell at one k-point, with the atoms held where r²SCAN left them after a search in PBEsol, and corrected for its size", "program": "VASP 6.6.1, with our DFT code for the band gap and the permittivities, and pydefect 0.10.1 for the correction", "known_error": "This sort of defect wasn't checked systematically, but donors' levels deeper than 0.1 eV were 0.3 eV from measured ones on average, and anion vacancies' 0.5 eV."}, "notes": ["Charges from +1 to −1 were calculated, in a supercell of 72 atoms whose images lie 9.7 Å apart. There, at one mean-value k-point, away from Γ, VASP relaxed eight defect structures with PBEsol, and then, with r²SCAN, the best at each charge that the defect held. A relaxation stops, often at its first step in the second functional, once it is predicted to gain under 4 meV more in the first or 8 meV in the second, and that gain is counted. One that runs out of steps may have up to 50 meV left. The size correction (after Kumagai and Oba) uses a static permittivity of 4.2 to 4.6 by axis.", "Only its likeliest places were calculated, so a lower one may have been missed. Only the nearest neighbours are listed, so longer bonds may be left out.", "The remaining notes are on the crystal's structure and ground state.", "The gap in r²SCAN is typically 20 to 30% too narrow, by our tests."], "caution": "Some of these results are doubtful; see the notes after them.", "structure": {"cell": {"a": 13.786, "b": 4.867, "c": 8.708, "beta": 128.84}, "sites": [["Si", "4e", 0, 0.0317, 0.25], ["Si", "8f", 0.1666, 0.2518, 0.1533], ["O", "8f", 0.0638, 0.2249, 0.1853], ["O", "8f", 0.1059, 0.1607, 0.9315], ["O", "8f", 0.2121, 0.4331, 0.6867]], "relaxed_in": "r²SCAN", "starting_structure": "a measured one from the Crystallography Open Database"}, "values": {"host_band_gap_eV": 7.77, "stable_charges": [1, 0], "further_charges_may_be_stable": true, "transition_levels": [{"charges": "+1/0", "above_valence_band_eV": null, "below_conduction_band_eV": null}]}, "ground_state": {"method": "r²SCAN", "program": "our DFT code", "energy_above_hull_meV_per_atom": 0, "magnetic_order": "none"}, "notes_on_the_results": {"notes": ["VASP then ran HSE06 on two of the defect's structures and on the perfect cell, with the atoms held. Those are the states that were stable in r²SCAN or might become so, and the hybrid hasn't tested any other charge. The valence-band top is the perfect cell's highest level, moved by r²SCAN's step from its k-point to the true top, and the gap of 7.8 eV is HSE06's by our DFT code.", "As the Fermi level rises through the gap, the defect's charge goes from +1 to 0. (+1/0) isn't settled: at a charge of 0, the study in r²SCAN, with self-interaction taken out, traps its electron, and the hybrid binds it less than that study does, and by under 0.6 eV if at all, on a structure from that study. It isn't known whether the defect can turn negative.", "Counting from the valence-band top, the study from r²SCAN's energies, in the same gap, has (+1/0) at 6.32 eV. That study's energy at a charge of 0 isn't plain r²SCAN's, whose self-interaction tends to spread a carrier. The trapped electron's energy is taken from its orbital, as calculated in the same structure without that carrier.", "At a charge of +1, it has 4 O at 1.95 Å.", "With self-interaction taken out, the study in r²SCAN traps an electron 1.46 eV from the conduction-band bottom, at a charge of 0. Methods can differ by half an eV or more on such a carrier, even on one structure.", "These further numbers aren't settled. A state at a charge of 0 isn't counted, since a carrier is bound less than in r²SCAN with its self-interaction taken out. If it is counted, then by HSE06's own states, at +1 and 0, (+1/0) lies 0.42 eV below the conduction-band bottom.", "No starting structure put a second electron into the first one's distortion, so a state with two may lie lower than any here, which would deepen its level or add one.", "HSE06 often makes so wide a gap too narrow, by a few tenths of an eV or, in the widest, by over 2 eV, so levels may lie further from one edge or both than is given, and one just inside the true gap may be missed.", "Another form of this crystal is 2 meV per atom lower, so this one may be unstable to a distortion that this supercell can't hold."]}, "run_times": {"this_property": ["Our DFT code, r²SCAN single point (18 atoms, 45 k-points): 8 s on 4 vCPUs (AMD EPYC).", "Our DFT code, HSE06 single point with band energies (18 atoms, 30 k-points, bands at 1 k-point): 49 s on 16 vCPUs (AMD EPYC).", "Our DFT code, r²SCAN single point with band energies (18 atoms, 108 k-points, bands at 4 k-points): 11 s on 4 vCPUs (AMD EPYC).", "Our DFT code, r²SCAN DFPT Γ-point phonons, permittivity and Born charges with their ground state (18 atoms, 45 k-points, further k-points of its own for the field's response): 22 s on 16 vCPUs (AMD EPYC).", "pydefect, finite-size charge corrections, 16 runs: 2 to 4 s each on 4 vCPUs (Intel Xeon), summing to 38 s.", "Its runs, timed or not, include those on the perfect crystal, and the semilocal search for the defect's structures."]}}